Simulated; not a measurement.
{"formula": "TiNiAl2", "space_group": "P4/mmm", "property": "orbital make-up of the electronic states", "method": {"name": "r²SCAN, with Löwdin's projections of the states", "program": "our DFT code", "known_error": "In our tests on 61 crystals, our DFT code and VASP agreed within 0.05 eV on a centre and 1 point on a share nine times in ten, but another choice of orbitals often changes a share by 10 to 60% of itself, and typically moves a centre by 0.1 eV, or by 0.3 for an early metal's d and 0.7 for a metal's p."}, "notes": ["Our DFT code projects the states on free atoms' orbitals, made orthogonal by Löwdin's method, and our own script averages over energy, so counts and shares are approximate.", "A shell's centre is the mean energy of the middle 80% of its filled states, over all its element's atoms, and its marks are the means around their 10% and 90% points. Its count includes its share of the bonds, so a formally empty shell has one too.", "Energies are from the Fermi level, and states are counted down to −12 eV, or −17 for Ti 3d and Al 3p. A shell may have gaps between its marks, so its centre is a mean and needn't be a level. Weight in a distant band can pull a mark far out, and the centre too.", "Densities of states are of both spins, and are converged to about 5%, except beside narrow peaks and in dips. Those at the Fermi level are averaged over about 0.1 eV, so beside a steep edge they take in its tail.", "The rest of the states lies in shells that aren't named, such as most elements' outer s, or in no orbital, as between the atoms. Most metals' empty p shells aren't projected on, so their neighbours' counts and shares take in part of that weight."], "caution": "The crystal's structure or ground state is in some doubt; see the notes after the results.", "structure": {"cell": {"a": 3.845, "c": 3.789}, "sites": [["Ti", "1a", 0, 0, 0], ["Ni", "1c", 0.5, 0.5, 0], ["Al", "2e", 0, 0.5, 0.5]], "relaxed_in": "r²SCAN", "starting_structure": "a calculated one from the Alexandria database"}, "values": {"filled_shells": {"Ti 3d": {"electrons_per_atom": 3.1, "centre_eV": -1.69, "lower_mark_eV": -4.4, "upper_mark_eV": -0.3}, "Ni 3d": {"electrons_per_atom": 8.8, "centre_eV": -1.93, "lower_mark_eV": -3.1, "upper_mark_eV": -0.7}, "Al 3p": {"electrons_per_atom": 2.4, "centre_eV": -3.39, "lower_mark_eV": -7.2, "upper_mark_eV": -0.7}}, "states_at_the_fermi_level_per_eV_per_atom": 0.45, "mean_states_per_eV_per_atom_in_ranges_from_the_fermi_level": {"−1.5 to 0 eV": 0.96, "−0.3 to 0 eV": 0.68, "0 to 0.3 eV": 0.35, "0 to 1.5 eV": 0.44}, "shares_at_the_fermi_level_percent": {"Ti 3d": 47, "Ni 3d": 26, "Al 3p": 19, "the rest": 8}, "states_at_the_fermi_level_per_eV_per_atom_of_its_element": {"Ti 3d": 0.84, "Ni 3d": 0.46, "Al 3p": 0.17}}, "ground_state": {"method": "r²SCAN", "program": "our DFT code", "energy_above_hull_meV_per_atom": 97, "magnetic_order": "antiferromagnetic"}, "notes_on_the_results": {"notes": ["Within 1.5 eV of the Fermi level the density of states, per eV and atom and averaged over about 0.1 eV, is highest (1.53) at −1.45 eV. Within 1.5 eV of the Fermi level it is lowest (0.26) at +1.25 eV.", "The remaining notes are on the crystal's structure and ground state.", "Another structure of this formula, one from Alexandria in space group P4/mmm too but with its atoms arranged differently, lies 83 meV per atom below the crystal.", "Only some starts reach its moments, and DFT often gives such a metal moments that the real one lacks, so this one's may not be real."]}, "run_times": {"this_property": ["Our DFT code, r²SCAN single point with density of states (8 atoms, 405 k-points, 2,601-point k-mesh for the density of states, spin-polarised): 20 s on 16 vCPUs (Intel Xeon)."]}}